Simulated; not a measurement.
{"step": "SiH2Br* → SiH2* + Br*", "face": "TaSi₂(10-12)", "about": "Part of a network of reactions for the thermal atomic layer deposition of TaSi2 on itself. The slab was cut from the crystal at rev-vdW-DF2's lattice (a = 4.800, c = 6.586 Å), and is 7.6 Å thick, with its lowest 52% of atoms held and Si outermost. In rev-vdW-DF2 it had the lowest surface energy of 24 endings of 6 low-index faces that aren't polar, each in its smallest cell, at chemical potentials midway between those of the film's equilibria with its two neighbouring solids. In rev-vdW-DF2's tests of this slab with Cl, CO and an adatom, a finer k-mesh than the energies' moved an energy of adsorption by up to 0.009 eV (0.6%), a wider cell (where the site was the same) by 0.01 eV (0.7%), and more held layers by 0.06 eV (3.8%), where the percentages are of those energies' mean size.", "method": "Plane-wave PAW DFT in our DFT code. rev-vdW-DF2 made the structures and vibrations, from starts that learned potentials proposed, and r²SCAN+rVV10, optB88-vdW and RPBE are single points on those structures. optB88-vdW is close kin to rev-vdW-DF2, so their agreement shows little, and RPBE has no dispersion, so it binds large fragments too weakly. A star marks what is adsorbed. Each fragment is alone in its cell on a clean face, where a film that grows is crowded and rough. Energies are electronic, with no zero-point energy unless they say so. The slab is Ta27Si60, with its lowest 45 atoms held, in a cell of 1.53 nm² by 22.5 Å, with a dipole correction. Its k-mesh is 2×2 shifted for structures and 3×3 shifted for energies, which are extrapolated from a Gaussian smearing of 0.2 eV. Each energy had a search for lower electronic states. rev-vdW-DF2's also tested for a magnet, and the other methods have spin only where it found one. Wavenumbers are with the slab held still, so by the reduced mass the stretch of a bond to one of its atoms is too low, by up to about half where that atom is much the lighter. Reactants and products are each at their lowest found, and apart, from runs that aren't among those timed here. Atoms count as bonded within 1.22 times the sum of their covalent radii plus 0.1 Å, and hollows of different stacking aren't told apart.", "search": "The learned potential PET-MAD began 18 scans and 40 guesses with the bonds half made, and refined the lowest, which it also tried at 24 other places. Another learned potential climbed from 32 copies of the lowest tops. DFT tried 3 of the lowest paths, and a lower one may exist. Moves between sites and conformers are taken to be faster than the step. One calculator jumped between all these structures, which is the likely cause of any warning on its trajectory's energy.", "known_errors": ["Against 15 barriers of small molecules on Ru, Rh, Ir and NiAl, derived from measurements (three are those of functionals that match molecular beams, one of them RPBE), the mean absolute error was 0.41 eV (46% of the mean size) in rev-vdW-DF2, 0.50 (55%) in r²SCAN+rVV10, 0.35 (39%) in optB88-vdW and 0.16 (18%) in RPBE. On average rev-vdW-DF2 put the 7 from the gas 0.56 eV (77%) too low, the 5 splittings on the surface 0.29 eV (31%) too low and the 3 recombinations 0.28 eV (22%) too high. In rev-vdW-DF2, 29 differences between them of over 0.2 eV (0.87 on average) were 58% off, and 86% had the right sign. So rev-vdW-DF2 missed our pass mark (0.2 eV and 25%, with differences under 50% off and 85% right in sign). RPBE met it. Trends between faces are barely tested. No measured case had a halogen, a precursor or a large ligand, or was on Mo or a silicide.", "A random 162 steps were searched again on PET-MAD alone, about three times as hard and from another seed. In rev-vdW-DF2 its top was over 0.1 eV lower (about 14% of a typical barrier) in 24, and that much higher in 11. Only 10 of the lower ones were converged saddles that lead to the products, and those were at most 0.5 eV lower.", "As a test of the program alone, VASP made r²SCAN+rVV10 single points on the same structures for 1099 steps of smaller fragments without spin. Its barriers differed from our DFT code's by a mean 0.004 eV (0.6% of their mean size), and by at most 0.03."], "outcome": "The top is a saddle that was converged on DFT's forces, with a negative curvature along its mode. DFT relaxations from its two sides gave the structures before and after it. Those could stop at 0.05 eV/Å, so either may be a shelf and no true minimum.", "top_above_the_reactants_eV": {"rev-vdW-DF2": 0.16, "r²SCAN+rVV10": 0.24, "optB88-vdW": 0.1, "RPBE": 0.17, "range": "0.14 eV, 84% of their mean size (0.14 eV without RPBE)"}, "reaction_energy_eV": {"rev-vdW-DF2": -0.51, "r²SCAN+rVV10": -0.57, "optB88-vdW": -0.51, "RPBE": -0.4, "range": "0.17 eV, 34% of their mean size (0.06 eV without RPBE)", "signs": "agree"}, "rates": {"about": "By transition-state theory, at kT/h over the highest in free energy of the top and the two sides, with no tunnelling, diffusion or count of equivalent paths. Where two fragments meet, a constant is per site, and is to be multiplied by both coverages. The adsorbate's atoms vibrate harmonically on a rigid slab, with imaginary modes and those under 50 cm⁻¹ raised to that, which understates the entropy of what is loosely bound.", "°C": [200, 300, 400], "forward": {"rev-vdW-DF2_zero_point_change_to_the_top_eV": 0.02, "rev-vdW-DF2_prefactor_over_the_top_at_300_°C_per_s": "4.3e+12", "log10_rate_constant_per_s": {"rev-vdW-DF2": [10.7, 11.1, 11.3], "r²SCAN+rVV10": [9.9, 10.4, 10.7], "optB88-vdW": [11.3, 11.6, 11.8], "RPBE": [10.6, 11.0, 11.2], "range": [1.4, 1.2, 1.1], "range_without_RPBE": [1.4, 1.2, 1.1]}}, "backward": {"rev-vdW-DF2_zero_point_change_to_the_top_eV": 0.02, "rev-vdW-DF2_prefactor_over_the_top_at_300_°C_per_s": "4.6e+12", "log10_rate_constant_per_s": {"rev-vdW-DF2": [5.3, 6.6, 7.5], "r²SCAN+rVV10": [3.8, 5.3, 6.4], "optB88-vdW": [5.9, 7.1, 7.9], "RPBE": [6.3, 7.4, 8.2], "range": [2.5, 2.1, 1.8], "range_without_RPBE": [2.1, 1.8, 1.5]}}}, "in_rev-vdW-DF2": {"apart": {"SiH2Br*": "Si to 2 Si and 2 Ta; H to 1 Ta (×2)", "Br*": "Br to 1 Si and 1 Ta", "SiH2*": "Si to 2 Si and 2 Ta; H to 1 Ta"}, "along_the_path": {"before": {"eV_against_the_top_on_the_structures_mesh": -0.03, "parting_Si1–Br4_Å": 2.35, "bonded": "Si to 1 Si and 2 Ta; H to 1 Ta"}, "top": {"eV_against_the_top_on_the_structures_mesh": 0.0, "parting_Si1–Br4_Å": 2.64, "bonded": "Si to 1 Si and 2 Ta; H to 1 Ta; Br to 1 Si"}, "after": {"eV_against_the_top_on_the_structures_mesh": -0.27, "parting_Si1–Br4_Å": 4.83, "bonded": "Si to 1 Si and 2 Ta; H to 1 Ta; Br to 1 Si and 1 Ta"}}, "at_the_top": {"bonds_to_the_slab_Å": {"Si1–Si(s)": [2.6], "Si1–Ta(s)": [2.62, 2.7], "H3–Ta(s)": [1.91], "Br4–Si(s)": [2.53]}, "own_bonds_Å": {"Si1–H2": 1.49, "Si1–H3": 1.64, "Si1–Br4": 2.64}, "bader_charge_e": -0.61, "bader_charges_e": {"Si1": 1.13, "H2": -0.6, "H3": -0.6, "Br4": -0.54}, "work_function_eV": {"clean": 4.94, "with_it": 4.88}, "d_band_centre_of_the_bonded_atoms_when_clean_eV": 0.62, "largest_move_of_a_slab_atom_Å": 0.12, "wavenumbers_cm-1": "15i 53 99 152 202 278 505 597 661 1354 1477 2130", "structure_Å": "Si1 0.00 0.00 1.13; H2 0.43 0.47 2.48; H3 0.99 -1.31 1.13; Br4 -1.57 -1.78 2.28; Ta(s) -0.30 1.30 -1.13; Ta(s) 1.13 -1.57 -0.75; Si(s) 2.16 0.91 0.01; Si(s) -1.24 -2.80 -0.01"}}, "run_times": ["a search for a fragment's poses with the learned potential PET-MAD (91 atoms): 242 s on 16 vCPUs (AMD EPYC).", "a search for a step's saddles with the learned potential PET-MAD (91 atoms): 1,571 s on 16 vCPUs (AMD EPYC).", "rev-vdW-DF2 search for a saddle and its ends in our DFT code, with the learned potential PET-MAD choosing the steps, 2 runs (91 atoms): 532 to 1,153 s each on 16 vCPUs (AMD EPYC).", "rev-vdW-DF2 relaxation of a slab in our DFT code (87 atoms): 36 s on 16 vCPUs (AMD EPYC).", "rev-vdW-DF2 single point on a slab in our DFT code, with a search for lower electronic states, 3 runs (87 to 91 atoms): 24 to 371 s each on 16 vCPUs (AMD EPYC).", "r²SCAN+rVV10 single point on a slab in our DFT code, with a search for lower electronic states, 2 runs (87 to 91 atoms): 109 to 150 s each on 16 vCPUs (AMD EPYC).", "optB88-vdW single point on a slab in our DFT code, with a search for lower electronic states, 2 runs (87 to 91 atoms): 45 to 93 s each on 16 vCPUs (AMD EPYC).", "RPBE single point on a slab in our DFT code, with a search for lower electronic states, 2 runs (87 to 91 atoms): 39 to 70 s each on 16 vCPUs (AMD EPYC).", "searches for saddles and their ends with a learned potential, and not DFT (91 atoms): 19 s on one shared H100.", "rev-vdW-DF2 force constants of an adsorbate by finite differences in our DFT code (91 atoms): 589 s on 16 vCPUs (AMD EPYC)."]}